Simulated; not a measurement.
{"formula": "FePdAs6", "space_group": "C2/m", "property": "plasma frequency and Fermi velocity", "method": {"name": "r²SCAN", "program": "The DFT code and BoltzTraP2 26.3.1", "known_error": "In our tests on 28 metals, its plasma frequencies missed the measured ones by 13% in the median and were mostly too high, most of all in the magnets Fe and FeSn, at 1.7 and 2.6 times the measured."}, "caution": "Some of these results are doubtful; see the notes after them.", "values": {"plasma_frequency_eV": null, "rms_fermi_velocity_1e5_m_per_s": null, "resistivity_times_mean_free_path_1e-16_ohm_m2": null}, "structure": {"cell": {"a": 11.837, "b": 8.388, "c": 8.413, "beta": 134.7}, "sites": [["Fe", "4e", 0.25, 0.25, 0], ["Pd", "4f", 0.25, 0.25, 0.5], ["As", "4i", 0.1423, 0, 0.2852], ["As", "4i", 0.1658, 0, 0.0143], ["As", "8j", 0.0112, 0.352, 0.8579], ["As", "8j", 0.1471, 0.154, 0.6592]], "relaxed_in": "r²SCAN", "starting_structure": "a calculated one from the Alexandria database"}, "ground_state": {"method": "r²SCAN", "program": "dft", "energy_above_hull_meV_per_atom": 0, "magnetic_order": "none"}, "notes_on_the_results": {"notes": ["BoltzTraP2 interpolated the bands from 12455 irreducible k-points. The sums over the Fermi surface are at 300 K, without spin–orbit coupling. The plasma frequency is Drude's, unscreened. All electrons are taken to have one mean free path λ, which isn't calculated. Correlations that make electrons heavier are left out. The figures below failed a check, so they are only a guide, and aren't given as values.", "The plasma frequency is 0.51 eV at 5° from the normal to the ab plane, 0.44 along b and 0.37 at 5° from a, with a root mean square of 0.45. The root-mean-square velocity is 3.02 × 10⁵ m/s. On their own k-mesh, these sums have 0.016 states per eV and atom at the Fermi level.", "The resistivity times λ is 643 × 10⁻¹⁶ Ω m² at 4° from the normal to the ab plane, 771 along b and 1200 at 4° from a, with a harmonic mean of 815. A product of over 999 isn't given as a value, since it is only rough, and the k-mesh's noise can make it far too low.", "With under 0.02 states per eV and atom at the Fermi level the sums are unsure, since the k-meshes may miss or misjudge such small pockets of carriers.", "The remaining notes are on the crystal's structure and ground state.", "The ground state's bands, in r²SCAN, touch or overlap only slightly, and that functional can close a real gap."]}, "run_times": {"this_property": ["r²SCAN single point with band energies, 25 runs (16 atoms, 180 k-points): from 12 s (bands at 78 k-points) to 93 s (bands at 1,132 k-points) on 16 vCPUs, summing to 24 min.", "BoltzTraP2, band interpolation and Boltzmann transport, 4 runs (16 atoms): from 2 s (3 bands, 78 irreducible k-points) to 7 s (4 bands, 1,403 irreducible k-points) on 4 vCPUs (AMD EPYC), summing to 14 s.", "BoltzTraP2, band interpolation and Boltzmann transport, 2 runs (16 atoms, 4 bands): 46 s (4,242 irreducible k-points) and 8.1 min (12,455 irreducible k-points) on 32 vCPUs.", "Together these used 11 vCPU-hours."]}}